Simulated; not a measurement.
{"series": "The ions of Ge(NHtBu)X3, in the gas", "what_changes": "the ligand X", "about": "These values are gathered from the members' own records, and the series may have further members that aren't given here. A pair of members is compared in the methods that have both. The methods disagree on it if two put it in opposite orders, each by more than any stated margin, and it's otherwise too close to tell if one is within that margin. Signs are counted likewise. A percentage is null where the mean size is within the margin. Agreement between methods doesn't show that they're right.", "quantities": [{"quantity": "the vertical ionisation energy, in eV", "methods_and_checks": ["Single points in PySCF, in a triple-zeta basis with diffuse functions (quadruple zeta for CCSD(T)), on ωB97X-D3(BJ) structures, with a shared spin–orbit shift and, unless the value is vertical, zero-point energy. A member may never have been made. The check that follows covers only the members that are marked as within it. On 58 measured vertical ionisation energies of main-group molecules (all closed-shell, and mostly halides, hydrides and organics), ωB97M-V is off by a mean of 0.14 eV (1.3%), which passes the limit of 3% that was set beforehand, as do its trends."], "members": [{"member": "GeH3(NHtBu) (X = H)", "ωB97M-V": 8.57, "PBE0-D3(BJ)": 8.37, "r²SCAN-D4": 8.28, "B2GP-PLYP-D3(BJ)": 8.56, "CCSD(T)": 8.64}, {"member": "GeMe3(NHtBu) (X = Me)", "ωB97M-V": 8.08, "PBE0-D3(BJ)": 7.84, "r²SCAN-D4": 7.72, "B2GP-PLYP-D3(BJ)": 8.06}, {"member": "GeCl3(NHtBu) (X = Cl)", "ωB97M-V": 9.43, "PBE0-D3(BJ)": 9.22, "r²SCAN-D4": 9.09, "B2GP-PLYP-D3(BJ)": 9.44}], "agreement": {"margin": 0.05, "all methods": {"on_each_member's_sign": {"agree": 3, "disagree": 0}, "on_each_pair's_order": {"agree": 3, "disagree": 0}}, "PBE0-D3(BJ) against ωB97M-V": {"on_each_member's_sign": {"agree": 3, "disagree": 0}, "on_each_pair's_order": {"agree": 3, "disagree": 0}, "mean_difference": -0.217, "mean_absolute_difference_as_percent_of_the_mean_size": 2.5, "mean_absolute_difference_in_changes_between_members_as_percent_of_their_mean_size": 3.0}, "r²SCAN-D4 against ωB97M-V": {"on_each_member's_sign": {"agree": 3, "disagree": 0}, "on_each_pair's_order": {"agree": 3, "disagree": 0}, "mean_difference": -0.33, "mean_absolute_difference_as_percent_of_the_mean_size": 3.8, "mean_absolute_difference_in_changes_between_members_as_percent_of_their_mean_size": 5.2}, "B2GP-PLYP-D3(BJ) against ωB97M-V": {"on_each_member's_sign": {"agree": 3, "disagree": 0}, "on_each_pair's_order": {"agree": 3, "disagree": 0}, "mean_difference": -0.00667, "mean_absolute_difference_as_percent_of_the_mean_size": 0.2, "mean_absolute_difference_in_changes_between_members_as_percent_of_their_mean_size": 2.2}}}, {"quantity": "the adiabatic ionisation energy, in eV", "methods_and_checks": ["Single points in PySCF, in a triple-zeta basis with diffuse functions (quadruple zeta for CCSD(T)), on ωB97X-D3(BJ) structures, with a shared spin–orbit shift and, unless the value is vertical, zero-point energy. A member may never have been made. Each ion has the lowest form that any start reached. Other isomers weren't searched for, and may lie lower. The check that follows covers only the members that are marked as within it. On 34 measured adiabatic ionisation energies of main-group molecules (mostly small hydrides, halides and alkyls, and none of Ga, In, Sn or Zn), ωB97M-V is off by a mean of 0.16 eV (1.6%), which passes the limit of 3% that was set beforehand, as do its trends."], "members": [{"member": "GeH3(NHtBu) (X = H)", "ωB97M-V": 7.98, "PBE0-D3(BJ)": 7.82, "r²SCAN-D4": 7.75, "B2GP-PLYP-D3(BJ)": 7.97, "CCSD(T)": 8.08}, {"member": "GeMe3(NHtBu) (X = Me)", "ωB97M-V": 7.53, "PBE0-D3(BJ)": 7.34, "r²SCAN-D4": 7.26, "B2GP-PLYP-D3(BJ)": 7.52}, {"member": "GeCl3(NHtBu) (X = Cl)", "note": "In ωB97M-V the form found of GeCl3(NHtBu)⁺ lies 0.50 eV above GeCl3 and NHtBu⁺ (rearranged), so it's at best metastable, and a loose complex of those would be lower.", "ωB97M-V": 8.78, "PBE0-D3(BJ)": 8.6, "r²SCAN-D4": 8.51, "B2GP-PLYP-D3(BJ)": 8.79}], "agreement": {"margin": 0.05, "all methods": {"on_each_member's_sign": {"agree": 3, "disagree": 0}, "on_each_pair's_order": {"agree": 3, "disagree": 0}}, "PBE0-D3(BJ) against ωB97M-V": {"on_each_member's_sign": {"agree": 3, "disagree": 0}, "on_each_pair's_order": {"agree": 3, "disagree": 0}, "mean_difference": -0.177, "mean_absolute_difference_as_percent_of_the_mean_size": 2.2, "mean_absolute_difference_in_changes_between_members_as_percent_of_their_mean_size": 2.4}, "r²SCAN-D4 against ωB97M-V": {"on_each_member's_sign": {"agree": 3, "disagree": 0}, "on_each_pair's_order": {"agree": 3, "disagree": 0}, "mean_difference": -0.257, "mean_absolute_difference_as_percent_of_the_mean_size": 3.2, "mean_absolute_difference_in_changes_between_members_as_percent_of_their_mean_size": 3.2}, "B2GP-PLYP-D3(BJ) against ωB97M-V": {"on_each_member's_sign": {"agree": 3, "disagree": 0}, "on_each_pair's_order": {"agree": 3, "disagree": 0}, "mean_difference": -0.00333, "mean_absolute_difference_as_percent_of_the_mean_size": 0.1, "mean_absolute_difference_in_changes_between_members_as_percent_of_their_mean_size": 1.6}}}, {"quantity": "the peak of the total cross section for ionisation by electrons, in Å²", "methods_and_checks": ["The binary-encounter-Bethe (BEB) model, on PySCF's Hartree–Fock orbitals with its threshold moved to DFT's ionisation energy, or on G₀W₀'s levels from ωB97X-D3(BJ). Both have core potentials beyond Ne. On 13 measured peak cross sections of main-group molecules (etchants, CO2 and halides of Si, Ga, Ge and Sn), BEB on Hartree–Fock's levels is off by a mean of 1.54 Å² (20.6%), and it misses the limits that were set beforehand (20% in values, 50% in their differences, and 85% of those with the right sign). On those 13, BEB on G₀W₀'s levels is off by 22.7%, and misses the limits too. On 7 more (alcohols, oxides of nitrogen and C2H2), which are too few to judge, the two are off by 12.5% and 20.6%, or 16.1% and 19.5% with a rough value for SiMe4."], "members": [{"member": "GeH3(NHtBu) (X = H)", "BEB on Hartree–Fock's levels": 17.2, "BEB on G₀W₀'s levels": 18.9}, {"member": "GeMe3(NHtBu) (X = Me)", "BEB on Hartree–Fock's levels": 25.0, "BEB on G₀W₀'s levels": 28.0}, {"member": "GeCl3(NHtBu) (X = Cl)", "BEB on Hartree–Fock's levels": 23.7, "BEB on G₀W₀'s levels": 26.8}], "agreement": {"BEB on G₀W₀'s levels against BEB on Hartree–Fock's levels": {"on_each_member's_sign": {"agree": 3, "disagree": 0}, "on_each_pair's_order": {"agree": 3, "disagree": 0}, "mean_difference": 2.6, "mean_absolute_difference_as_percent_of_the_mean_size": 11.8, "mean_absolute_difference_in_changes_between_members_as_percent_of_their_mean_size": 17.9}}}, {"quantity": "the mean static electronic polarisability, in Å³", "methods_and_checks": ["ωB97M-V without its VV10 term, in PySCF, with all electrons in x2c-TZVPPall and diffuse functions. The polarisability is the electronic part alone, from the dipole in small static fields. The check that follows covers only the members that are marked as within it. On 16 measured polarisabilities (of hydrides, halides, three metallocenes and OsO4), ωB97M-V is off by a mean of 0.31 Å³ (3.6%), which passes the limit of 6% that was set beforehand, as do its trends."], "members": [{"member": "GeH3(NHtBu) (X = H)", "ωB97M-V": 13.6}, {"member": "GeMe3(NHtBu) (X = Me)", "ωB97M-V": 18.9}, {"member": "GeCl3(NHtBu) (X = Cl)", "ωB97M-V": 19.0}]}]}